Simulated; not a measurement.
{"formula": "Y3RhPd2InSn2", "space_group": "Amm2", "property": "Mössbauer parameters", "of": {"nucleus": "119Sn"}, "method": {"name": "r²SCAN", "program": "dft", "known_error": "In our tests its isomer shifts missed 27 measured ones by 0.12 mm/s on average, and its splittings were typically a quarter off, and too large for tin(II)."}, "notes": ["The parameters are for atoms at rest. Velocities are for the γ ray of 23.87 keV. The splitting has the sign of eQVzz, for the excited level's tabulated quadrupole moment Q of −132 mb (Stone, IAEA, INDC(NDS)-0833, 2021).", "The isomer shift is against CaSnO₃ or SnO₂, from the density at the nucleus by a straight line that is fitted to the measured shifts of 27 sites. How well it ranks similar crystals hasn't been tested.", "Spin–orbit coupling is left out, which can move the gradients at and beside In and Sn. In our tests it moved some heavy elements' by next to nothing, and Bi's in Bi₂Se₃ by over half."], "structure": {"cell": {"a": 3.8, "b": 13.3, "c": 7.641}, "sites": [["Y", "2a", 0, 0, 0], ["Y", "4d", 0, 0.2002, 0.3929], ["Rh", "2a", 0, 0, 0.6049], ["Pd", "4e", 0.5, 0.1675, 0.0935], ["In", "2b", 0.5, 0, 0.335], ["Sn", "4e", 0.5, 0.1299, 0.7229]], "relaxed_in": "r²SCAN", "starting_structure": "a calculated one from the Open Quantum Materials Database"}, "values": {"sites": {"Sn": {"isomer_shift_mm_per_s": 1.69, "quadrupole_splitting_mm_per_s": 0.44, "Vzz_1e21_V_per_m2": -5.2, "asymmetry": 0.35, "Vzz_axis": "at 89° to its shortest bond (to Rh)"}}}, "ground_state": {"method": "r²SCAN", "program": "dft", "energy_above_hull_meV_per_atom": 1, "magnetic_order": "none"}, "notes_on_the_results": {"notes": ["By Löwdin's projections, Sn's valence shell holds 1.33 s and 2.97 p electrons, of which the p orbital along the axis of Vzz holds 1.07 electrons, and the two across it 0.95 each on average. These counts move charge from anions to cations, so they compare only between sites with like neighbours, and to about 0.03 electron. In our tests an imbalance of under 0.2 electron followed the gradient poorly. In a few test crystals an s electron was worth about +3.6 mm/s of shift, and a p electron −0.4."]}, "run_times": {"this_property": ["r²SCAN single point with electric field gradients, 2 runs (9 atoms): 25 s (1,040 k-points) and 39 s (2,048 k-points) on 16 vCPUs (AMD EPYC).", "r²SCAN single point (9 atoms, 480 k-points): 57 s on 4 vCPUs (AMD EPYC).", "Together these used 21 vCPU-minutes."]}}